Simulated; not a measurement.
{"formula": "Bi2Te3", "space_group": "C2/m", "property": "point defect", "of": {"defect": "interstitial H"}, "method": {"name": "HSE06 supercell at one k-point, with the atoms held where r²SCAN+rVV10 left them after a search in PBEsol, and corrected for its size", "program": "VASP 6.6.1, with our DFT code for the band gap and the permittivities, and pydefect 0.10.1 for the correction", "known_error": "Hydrogen's levels were 0.09 eV from measured ones on average in eight semiconductors."}, "notes": ["Charges from +1 to −1 were calculated, in a supercell of 50 atoms whose images lie 10.2 Å apart. There, at one mean-value k-point, away from Γ, VASP relaxed twelve defect structures with PBEsol, and then, with r²SCAN+rVV10, the best at each charge that the defect held. A relaxation stops, often at its first step in the second functional, once it is predicted to gain under 4 meV more in the first or 8 meV in the second, and that gain is counted. One that runs out of steps may have up to 50 meV left. The size correction (after Kumagai and Oba) uses a static permittivity of 20 to 104 by axis, from our DFT code's perturbation theory with r²SCAN. That functional gives this crystal a direct gap of only 0.52 eV, so the permittivity is a rough one, from a coarse k-mesh that avoids the points of high symmetry.", "Only its likeliest places were calculated, so a lower one may have been missed. Only the nearest neighbours are listed, so longer bonds may be left out.", "A shallow level's depth isn't the hybrid's own, since the model takes its mass and permittivity from the study in r²SCAN.", "The remaining notes are on the crystal's structure and ground state.", "Without spin–orbit coupling, the gap in r²SCAN+rVV10 of a compound of Pb, Bi or Po can be far wider than the real one, as it is in PbTe and Bi₂Te₃.", "With spin–orbit coupling a gap in r²SCAN+rVV10 is usually too narrow, so it needn't be nearer the real one than the gap without."], "caution": "Some of these results are doubtful; see the notes after them.", "structure": {"cell": {"a": 15.743, "b": 4.322, "c": 10.221, "beta": 94.42}, "sites": [["Bi", "4i", 0.0225, 0, 0.2891], ["Bi", "4i", 0.2319, 0, 0.6937], ["Te", "4i", 0.1737, 0, 0.1364], ["Te", "4i", 0.3641, 0, 0.5049], ["Te", "4i", 0.4288, 0, 0.1387]], "relaxed_in": "r²SCAN+rVV10", "starting_structure": "a calculated one from the Materials Cloud three-dimensional crystals database, as copied in the data set Massive Atomic Diversity"}, "values": {"host_band_gap_eV": 0.54, "stable_charges": [1, 0], "transition_levels": [{"charges": "+1/0", "above_valence_band_eV": 0.54, "below_conduction_band_eV": 0.0, "kind": "shallow donor"}]}, "ground_state": {"method": "r²SCAN+rVV10", "program": "our DFT code", "energy_above_hull_meV_per_atom": 66, "magnetic_order": "none"}, "notes_on_the_results": {"notes": ["VASP then ran HSE06 on four of the defect's structures and on the perfect cell, with the atoms held. Those are the states that were stable in r²SCAN or might become so, and the hybrid hasn't tested any other charge. The valence-band top is the perfect cell's highest level, moved by r²SCAN's step from its k-point to the true top, and the gap of 0.5 eV is HSE06's by our DFT code. Spin–orbit coupling is left out, and may narrow that gap by up to about 1 eV.", "As the Fermi level rises through the gap, the defect's charge goes from +1 to 0. (+1/0) is shallow: no deeper state of its electron was found, and a hydrogen-like model with a calculated band mass of 0.15 free-electron masses binds it by under 0.01 eV. No negative state was found to be stable in the gap (though the crossing (+1/−1) lies only 0.19 eV inside the conduction band).", "Counting from the valence-band top, the study from r²SCAN+rVV10's energies, in the same gap, has (+1/0) shallow, under 0.01 eV from the conduction-band bottom by a hydrogen-like model.", "At a charge of +1, it has 1 Te at 1.72 Å.", "These further numbers aren't settled. Another state at a charge of 0 isn't counted, since a carrier has a wide orbital, which in so small a cell gains too much by exchange with itself. If it is counted, then by HSE06's own states, at +1, 0 and −1, (+1/0) lies 0.50 eV inside the conduction band. The energy of so spread an electron depends on the cell. At its one k-point, the perfect crystal's lowest empty level lies 0.64 eV above the conduction-band bottom, and the electron gains up to 0.08 eV by exchange with itself.", "The remaining notes are on the crystal's structure and ground state.", "The crystal lies 66 meV per atom above another structure of this formula, a measured one (COD 9012064) in space group R-3m."]}, "run_times": {"this_property": ["Our DFT code, r²SCAN single point, 2 runs (10 atoms): 9 s (36 k-points) and 16 s (120 k-points) on 4 vCPUs (AMD EPYC).", "Our DFT code, r²SCAN single point with band energies, 3 runs (10 atoms, 81 k-points): from 9 s (bands at 47 k-points) to 14 s (bands at 132 k-points) on 16 vCPUs, summing to 35 s.", "Our DFT code, r²SCAN single point with band energies, 2 runs (10 atoms): 14 s (60 k-points, bands at 4 k-points) and 16 s (81 k-points, bands at 20 k-points) on 4 vCPUs (AMD EPYC).", "Our DFT code, HSE06 single point with band energies (10 atoms, 60 k-points, bands at 8 k-points): 5.0 min on 16 vCPUs (Intel Xeon).", "Our DFT code, r²SCAN DFPT permittivity and Born charges with their ground state (10 atoms, 30 k-points): 2.4 min on 16 vCPUs (AMD EPYC).", "Our DFT code, r²SCAN DFPT Γ-point phonons with their ground state (10 atoms, 30 k-points): 7.5 min on 16 vCPUs (AMD EPYC).", "pydefect, finite-size charge corrections, 14 runs: 2 to 3 s each on 4 vCPUs, summing to 37 s.", "Its runs, timed or not, include those on the perfect crystal, and the semilocal search for the defect's structures."]}}